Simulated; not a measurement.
{"formula": "Li3PO4", "space_group": "Pnma", "property": "relaxed structure and formation energy", "method": {"name": "r²SCAN", "program": "dft", "known_error": "On oxides and halides in our tests, it missed measured formation enthalpies by 0.07 eV per atom and volumes by 1% on average. Its competing phases and elements may have used any of our builds. Put on one zero, their energies agreed within 0.13 meV per atom in nine of ten, but about one magnetic run in fifty ended in another state."}, "notes": ["A learned potential took the relaxation's first steps, and DFT finished it. No distortion of lower symmetry was looked for, except any that an order of spins or orbitals brings, so the crystal may be unstable against one.", "The hull is built from a list of measured and predicted phases of these elements, in the same method. Most of those were relaxed by a learned potential and then loosely by DFT, which in a few left the potential's cell as it was.", "A label such as Li1 counts that element's sites, in the structure's order.", "The formation energy is relative to bcc Li, black P (measured enthalpies usually start from red P or else from white P, which lies higher) and O₂ molecules.", "The gap in r²SCAN is typically 20 to 30% too narrow, by our tests."], "structure": {"cell": {"a": 10.444, "b": 6.092, "c": 4.906}, "sites": [["Li", "4c", 0.076, 0.25, 0.2024], ["Li", "8d", 0.1639, 0.5018, 0.8033], ["P", "4c", 0.4118, 0.25, 0.8089], ["O", "4c", 0.051, 0.25, 0.7951], ["O", "4c", 0.4109, 0.25, 0.1241], ["O", "8d", 0.1586, 0.5428, 0.2053]], "relaxed_in": "r²SCAN", "before_relaxation": {"source": "a measured one from the Crystallography Open Database", "space_group": "Pnma", "cell": {"a": 10.461, "b": 6.111, "c": 4.921}, "sites": [["Li", "4c", 0.0754, 0.25, 0.2045], ["Li", "8d", 0.1627, 0.5016, 0.8008], ["P", "4c", 0.4115, 0.25, 0.8079], ["O", "4c", 0.0503, 0.25, 0.7928], ["O", "4c", 0.4104, 0.25, 0.1223], ["O", "8d", 0.1582, 0.5441, 0.2054]]}}, "values": {"formation_energy_eV_per_atom": -2.585, "energy_above_hull_meV_per_atom": 0, "cohesive_energy_eV_per_atom": 5.02, "band_gap_eV": 6.7, "gap_is_direct": true, "least_direct_gap_eV": 6.7, "density_g_per_cm3": 2.46, "volume_Å3_per_atom": 9.75, "magnetic_order": "none", "dimensions_of_bonding": 3, "is_polar": false, "nearest_neighbours_Å": {"P–O": 1.54, "Li–O": 1.92}, "neighbours": {"Li1": "4 O (1 at 1.92, 2 at 1.98 and 1 at 2.01 Å) [LiO₄, with angles of 94, 109, 113 and 128°]", "Li2": "4 O at 1.92 to 1.99 Å [LiO₄ tetrahedron, angles 96 to 118°]", "P": "4 O (1 at 1.54 and 3 at 1.55 Å)", "O1": "1 P at 1.54 Å and 3 Li (2 at 1.94 and 1 at 2.01 Å)", "O2": "1 P at 1.55 Å and 3 Li at 1.92 Å", "O3": "1 P at 1.55 Å and 3 Li (1 at 1.93, 1 at 1.98 and 1 at 1.99 Å)"}, "shortest_distances_of_other_pairs_Å": {"Li–Li": 2.65}, "lowest_mixture_of_other_formulas": [{"formula": "Li4P2O7", "space_group": "P2_1/c", "share_of_atoms": 0.812, "formation_energy_eV_per_atom": -2.542, "structure_is_from": "the Materials Project"}, {"formula": "Li2O", "space_group": "Fm-3m", "share_of_atoms": 0.188, "formation_energy_eV_per_atom": -1.982, "structure_is_from": "the Materials Project"}], "energy_above_that_mixture_meV_per_atom": -148}, "measured": ["Measured at an unlisted temperature: a = 10.461 Å, b = 6.111 Å and c = 4.921 Å (Wang et al., Journal of Solid State Chemistry, 1995; COD 9012204). The relaxed volume is 0.8% smaller. In the measured cell, the relaxed fractional coordinates put every atom within 0.02 Å of its measured place.", "The measured optical gap is 8.37 eV, where the absorption coefficient reaches 100 cm⁻¹, at 78 K, by optical absorption, on a single crystal, taken here to be of the form with space group Pnma (Harbach and Fischer, Physica Status Solidi (b), 1974).", "Measured: band gap 8.0 eV (γ, single crystal).", "Measured: density 2.45 g/cm³ (orthorhombic (S1_2)).", "Measured on Li3PO4 (Pmn21): formation enthalpy -2096 kJ/mol (powder, 298.15 K, evaluated thermochemical data).", "Measured on Li3PO4 (phase not stated): formation enthalpy -2095.8 kJ/mol (298.15 K).", "Measured: optical gap 8.16 eV (single crystal, 293 K, optical absorption edge at K = 100 cm-1).", "Measured: volume 9.85 Å³/atom (diffraction).", "Measured: volume 9.93 Å³/atom (diffraction)."], "notes_on_the_results": {"notes": ["Through its 4 O, Li1 shares edges with 2 Li, and corners with 4 Li (Li–O–Li 99 to 107°) and 4 P. Through its 4 O, Li2 shares an edge with 1 Li, and corners with 6 Li (Li–O–Li 99 to 107°) and 4 P. Through its 4 O, P shares corners with 12 Li.", "Another structure of this formula, a measured one (COD 9012500) in space group Pmn2_1, lies 3 meV per atom below the crystal, which counts as a tie, and its volume is about 2% smaller.", "The relaxed crystal is itself among the listed phases, one from the Materials Project, and the Materials Project or the COD lists a sample in its space group.", "No moments survive from a start with parallel spins.", "The band gap is direct, at Γ."]}, "run_times": {"relaxation_and_ground_state": ["The learned potential PET-MAD, first guess at the structure, which DFT may not use (32 atoms): 14 s on 4 vCPUs (Intel Xeon).", "r²SCAN single point (32 atoms, 36 k-points, spin-polarised): 22 s on 4 vCPUs (AMD EPYC).", "r²SCAN single point (32 atoms, 120 k-points): 9 s on 16 vCPUs (AMD EPYC).", "r²SCAN relaxation (32 atoms, 36 k-points, 5 steps): 9 s on 16 vCPUs (AMD EPYC).", "r²SCAN single point with band energies, 2 runs (32 atoms, 36 k-points): 6 s (bands at 15 k-points) and 10 s (bands at 72 k-points) on 16 vCPUs (AMD EPYC).", "r²SCAN single point with band energies (32 atoms, 36 k-points, bands at 10 k-points): 9 s on 4 vCPUs (AMD EPYC).", "Together these used 12 vCPU-minutes."]}}